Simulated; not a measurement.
{"formula": "Ca2PtP", "space_group": "Amm2", "property": "optical response and colour of a metal", "method": {"name": "r²SCAN", "program": "dft", "known_error": "In our tests on 21 metals, its reflectance near 633 nm missed the measured one by 4 percentage points in the median, but by 19 to 28 in copper, TiN and AuAl₂, and in an earlier test by 38 in VN."}, "notes": ["The spectrum is that of independent particles, without local fields or spin–orbit coupling. The free electrons' damping isn't calculated, but taken as 0.1 eV. The transitions between bands are smeared by 0.1 eV, and their lifetimes, which would smooth peaks and dips, are left out.", "A reflectance is a flat surface's at normal incidence, and the colour is that of its mirror reflection in daylight. They and ε are means over polarisations. The film is free-standing and has that mean ε, and the sunlight is AM1.5G. The sphere is far smaller than the wavelength, and a value for a range is a mean over photon energy.", "The lowest plasmon is taken as the first energy at which ε₁ rises through zero with an ε₂ under 2, or under 5 if that zero is sharp. The strongest peak of energy loss can lie far higher. Over 8 eV ε₁ often grazes zero, so the plasmon can be many eV wide, and another zero could have counted. Its energy hasn't been tested against measurement."], "values": {"unscreened_plasma_energy_of_free_electrons_eV": 2.77, "least_unscreened_plasma_energy_over_polarisations_eV": 2.26, "polarisation_of_plasmon_and_onset": "along a", "lowest_plasmon_eV": 12.99, "interband_onset_eV": null, "reflectance_percent": {"450 nm": 35, "550 nm": 37, "633 nm": 38, "650 nm": 37}, "permittivity_at_633_nm": {"ε1": 8.6, "ε2": 12}, "interband_ε2": {"0.5 eV": 21, "0.75 eV": 12, "1 eV": 11, "1.25 eV": 5.7, "1.5 eV": 4.9, "2 eV": 12, "3 eV": 9.7, "5 eV": 4.3}, "colour_CIELAB": {"L*": 67, "a*": -1, "b*": 1, "C*": 1}, "sunlight_absorbed_by_an_opaque_piece_percent": 62, "daylight_through_a_10_nm_film_percent": 38, "width_of_hyperbolic_range_eV": 0.0, "absorption_of_a_small_sphere_in_water_um2_per_um3": {"400 to 700 nm": 13, "700 to 1350 nm": 8.6}, "mean_interband_ε2_from_800_to_2500_nm": 9.6}, "structure": {"cell": {"a": 4.321, "b": 4.322, "c": 9.824}, "sites": [["Ca", "2a", 0, 0, 0], ["Ca", "2b", 0.5, 0, 0.2896], ["Pt", "2a", 0, 0, 0.6983], ["P", "2b", 0.5, 0, 0.593]], "relaxed_in": "r²SCAN", "starting_structure": "a calculated one from the Alexandria database"}, "ground_state": {"method": "r²SCAN", "program": "dft", "energy_above_hull_meV_per_atom": 114, "magnetic_order": "none"}, "notes_on_the_results": {"notes": ["The free electrons' plasma energy is 2.77 eV (3.4 along a, 2.6 along b and 2.3 along c). The plasmon is given for light polarised along a, where the crystal conducts best. That polarisation's ε₁ first rises through zero at 1.04 eV, but with an ε₂ of 12 that is too damped to count as a plasmon. The lowest zero that is sharp, or has little loss, is the plasmon at 12.99 eV.", "Up to 8 eV, the mean ε₂ of the transitions between bands has local peaks of 12 at 2.0 eV and 5.8 at 5.6 eV. For light polarised along a, the ε₂ of the transitions between bands is already over 1 at 0.3 eV, the lowest energy that is looked at, so no onset is given. A clear window, in which it stays under 1 just above the plasmon, is looked for only where the plasmon lies under 5 eV.", "At 633 nm, by axis, ε is 8.8 + 20i along a, 6.0 + 4.8i along b and 11 + 12i along c. Depending on the polarisation, it reflects 49% along a, 25% along b and 40% along c, a contrast of 24 points.", "Between 0.5 and 5 eV, a small sphere of it in water absorbs with its most prominent peak at 4.83 eV, where its cross-section for each volume is 73 μm² per μm³ and ε is −2.0 + 4.6i for the polarisation that absorbs most. The sphere's plasmon needs ε₁ near −3.5 and a small ε₂.", "From 5.57 eV to 7.23 eV, ε₁ is negative for one polarisation and positive for another, and that is the widest of several such stretches. But to count as hyperbolic it has to be larger in size than ε₂ in both, and no such range is 0.05 eV wide. Within that stretch it comes nearest at 6.01 eV, where ε is −1.4 + 3.8i along a, 1.4 + 3.9i along b and 1.3 + 7.3i along c."]}, "run_times": {"this_property": ["r²SCAN single point with independent-particle optics (4 atoms, 600 k-points, 300-point k-mesh for the optics, 65 bands, k·p interpolation between the k-points): 54 s on 4 vCPUs (Intel Xeon)."]}}